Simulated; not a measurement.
{"formula": "EuAl", "space_group": "Pmmn", "property": "magnetic moments under pressure", "method": {"name": "r²SCAN, from cells of slightly less and more volume with the shape and atoms relaxed, at 0 K", "program": "dft", "known_error": "In our tests of r²SCAN on three strongly magnetic metals, the net moment's fall with pressure was within 12% of the measured one in two of them, but three times too small in YFe₂, and in 29 crystals whose d ln m/d ln V was 1 or more, another meta-GGA found no magnetic order in half, and typically differed by a factor of two in the rest."}, "notes": ["The remaining notes are on the crystal's structure and ground state.", "r²SCAN puts Eu's filled 4f levels too high, which narrows the gap of a compound of divalent Eu or closes it, and its volume can be 5% too small.", "r²SCAN can choose the wrong magnetic order in a metal."], "caution": "The crystal's structure or ground state is in some doubt; see the notes after the results.", "values": {"log_moment_slope_with_log_volume": 0.04, "hydrostatic_bulk_modulus_GPa": 38.5}, "structure": {"origin_choice": 2, "cell": {"a": 5.748, "b": 9.429, "c": 9.945}, "sites": [["Eu", "2a", 0.25, 0.25, 0.0089], ["Eu", "4e", 0.25, 0.0703, 0.4144], ["Eu", "4e", 0.25, 0.5513, 0.8086], ["Al", "2b", 0.25, 0.75, 0.5417], ["Al", "4e", 0.25, 0.6069, 0.1275], ["Al", "4f", 0.008, 0.25, 0.6857]], "relaxed_in": "r²SCAN", "starting_structure": "a calculated one from the Materials Project"}, "ground_state": {"method": "r²SCAN", "program": "dft", "energy_above_hull_meV_per_atom": 0, "magnetic_order": "ferromagnetic"}, "notes_on_the_results": {"notes": ["With 2% less and more volume (steps of 0.02 in ln V), and the shape and atoms relaxed, in the same magnetic order, the pressure changes by +0.80 and −0.74 GPa, which is a bulk modulus of 38.5 GPa. Each 1% of volume changes a by 0.32%, b by 0.40% and c by 0.28%.", "The integral of the spin density's size, which is 3.74 μB per atom, changes by −0.09% when squeezed and by +0.08% when stretched, so d ln m/d ln V is 0.04. The net moment changes by −0.005 and +0.005 μB per formula unit.", "The remaining notes are on the crystal's structure and ground state.", "Learned potentials relaxed some other structures of this formula and put them higher, and DFT didn't calculate them, so one may still be lower."]}, "run_times": {"this_property": ["r²SCAN relaxation in a fixed cell, 6 runs (20 atoms, 168 k-points, spin-polarised): from 98 s (2 steps) to 2.7 min (4 steps) on 16 vCPUs (Intel Xeon), summing to 14 min."]}}